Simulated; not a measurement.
{"formula": "V4Mo3Ir", "space_group": "P4/mmm", "property": "optical response and colour of a metal", "method": {"name": "r²SCAN", "program": "dft", "known_error": "In our tests on 21 metals, its reflectance near 633 nm missed the measured one by 4 percentage points in the median, but by 19 to 28 in copper, TiN and AuAl₂, and in an earlier test by 38 in VN."}, "notes": ["The spectrum is that of independent particles, without local fields or spin–orbit coupling. The free electrons' damping isn't calculated, but taken as 0.1 eV. The transitions between bands are smeared by 0.1 eV, and their lifetimes, which would smooth peaks and dips, are left out.", "A reflectance is a flat surface's at normal incidence, and the colour is that of its mirror reflection in daylight. They and ε are means over polarisations. The film is free-standing and has that mean ε, and the sunlight is AM1.5G. The sphere is far smaller than the wavelength, and a value for a range is a mean over photon energy. The dip is the lowest clear local minimum from 390 to 750 nm, and its place is only rough.", "The lowest plasmon is taken as the first energy at which ε₁ rises through zero with an ε₂ under 2, or under 5 if that zero is sharp. The strongest peak of energy loss can lie far higher. Over 8 eV ε₁ often grazes zero, so the plasmon can be many eV wide, and another zero could have counted. Its energy hasn't been tested against measurement."], "structure": {"cell": {"a": 4.3, "c": 6.096}, "sites": [["V", "4i", 0, 0.5, 0.2484], ["Mo", "1a", 0, 0, 0], ["Mo", "1b", 0, 0, 0.5], ["Mo", "1c", 0.5, 0.5, 0], ["Ir", "1d", 0.5, 0.5, 0.5]], "relaxed_in": "r²SCAN", "starting_structure": "a calculated one from the Alexandria database"}, "values": {"unscreened_plasma_energy_of_free_electrons_eV": 5.17, "least_unscreened_plasma_energy_over_polarisations_eV": 5.08, "polarisation_of_plasmon_and_onset": "none, as they are those of the mean ε", "lowest_plasmon_eV": 11.33, "interband_onset_eV": null, "reflectance_percent": {"450 nm": 58, "550 nm": 59, "633 nm": 61, "650 nm": 62}, "permittivity_at_633_nm": {"ε1": -1.0, "ε2": 32}, "dip_in_reflectance": {"wavelength_nm": 400, "reflectance_percent": 57}, "interband_ε2": {"0.5 eV": 110, "0.75 eV": 70, "1 eV": 55, "1.25 eV": 44, "1.5 eV": 35, "2 eV": 31, "3 eV": 26, "5 eV": 12}, "plasmonic_quality_−ε1/ε2_at_633_nm": 0.03, "colour_CIELAB": {"L*": 82, "a*": 1, "b*": 1, "C*": 2}, "sunlight_absorbed_by_an_opaque_piece_percent": 34, "daylight_through_a_10_nm_film_percent": 14, "width_of_hyperbolic_range_eV": 0.0, "absorption_of_a_small_sphere_in_water_um2_per_um3": {"400 to 700 nm": 9.1, "700 to 1350 nm": 3.5}, "mean_interband_ε2_from_800_to_2500_nm": 59}, "ground_state": {"method": "r²SCAN", "program": "dft", "energy_above_hull_meV_per_atom": 18, "magnetic_order": "none"}, "notes_on_the_results": {"notes": ["The free electrons' plasma energy is 5.17 eV (5.1 across c and 5.3 along c). The mean ε₁ first rises through zero at 2.22 eV, but with an ε₂ of 29 that is too damped to count as a plasmon. The lowest zero that is sharp, or has little loss, is the plasmon at 11.33 eV.", "The mean ε₂ of the transitions between bands is already over 1 at 0.3 eV, the lowest energy that is looked at, so no onset is given. A clear window, in which it stays under 1 just above the plasmon, is looked for only where the plasmon lies under 5 eV.", "At 633 nm, depending on the polarisation, it reflects 60% across c and 63% along c, a contrast of 3 points.", "The absorption of a small sphere of it in water has no strong, clear peak between 0.5 and 5 eV, but rises to 34 μm² per μm³ by 5 eV. The sphere's plasmon needs ε₁ near −3.5 and a small ε₂.", "From 2.04 eV to 2.85 eV, ε₁ is negative for one polarisation and positive for another, and that is the widest of several such stretches. But to count as hyperbolic it has to be larger in size than ε₂ in both, and no such range is 0.05 eV wide. Within that stretch it comes nearest at 2.26 eV, where ε is 1.9 + 27i across c and −2.1 + 30i along c."]}, "run_times": {"this_property": ["r²SCAN single point with independent-particle optics (8 atoms, 490 k-points, 245-point k-mesh for the optics, 133 bands, k·p interpolation between the k-points): 70 s on 4 vCPUs (AMD EPYC)."]}}